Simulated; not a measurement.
{"material": "CoSi on InAlP₂(110)", "family": "semiconductors under one contact", "design": {"semiconductor": "InAlP2", "face": "(110)", "contact": "CoSi"}, "name": "CoSi on InAlP₂(110)", "semiconductor": "InAlP2", "semiconductor_face": "(110)", "contact": "CoSi", "contact_structure": "FeSi type", "contact_space_group": "P2_13", "spin": "none, so any magnetic order is left out", "terminating_element": null, "segregated_element": null, "method": "Periodic cells of alternating semiconductor and contact, each with two interfaces and its own orientation of the contact, which takes the strain. The learned potential PET-MAD chose each cell's endings and arrangement. Our DFT code then relaxed all but the semiconductor's middle in r²SCAN (PAW, 480 eV). A barrier joins r²SCAN's Fermi level to the bulk's HSE06 band edges through the electrostatic potential in that middle, with spin–orbit coupling in the valence edge. It and the interface energy are means of the cell's two interfaces. The interface energy is against the bulk semiconductor and the strained contact, whose strain energy is the learned potential's, at the chemical potentials given, which are in the middle of any range that is left free, and against the pure element for any added atoms. That with no reservoir has each cell at the potentials that favour it least, of those that the two crystals allow with the difference between the two mixed elements held as given. A relaxation has settled once its forces are under 0.12 eV/Å and the next step promises under 0.03 eV, or once they are under 0.35 eV/Å and two steps have gained under 0.03 eV.", "check_against_measurements": {"summary": "The calculated electron barriers were compared with 84 published values, for cleanly laid metals and a few silicides on 16 semiconductors, and their difference between two semiconductors under one contact was 0.42 eV off (root mean square), or 0.38 eV without two partly finished cases. Diamond, SiC, GaN and ZnO were then set aside, as their barriers had been 0.6 to 1.2 eV off in separate checks of changing the contact, and on the other eleven it was 0.30 eV off, against 0.58 eV for predicting none, with barriers that were 0.16 eV too low on average, and nearly 0.4 eV on ZnS, ZnTe and CdTe. The difference between two contacts on one III–V crystal was worse than predicting none, and so was that between two nitrides or other such compounds on Si or Ge. On Ge, counting a later comparison, six of the seven contacts that were calculated under 0.35 eV measure 0.49 to 0.60. The ordered alloys, InAs, GaSb, AlSb, AlP, BP, BAs, BeTe, CdSe, the polar faces of CdS, compound contacts on any of these but Si and Ge, hole barriers, interface energies and the effect of changing the face are unchecked.", "properties": {"electron barrier": {"bar": "missed, with an error in a change of 0.42 eV, against a bar of 0.40 and 1.50 for predicting no change, once two partly finished cases are counted", "least_change_taken_as_resolved": "0.45 eV"}}, "failed": {"a barrier's change between two contacts on one III–V crystal": "an error in a change of 0.22 eV, against a bar of 0.40 and 0.17 for predicting no change", "a barrier's change between two nitrides or other such compounds on Si or Ge": "an error in a change of 0.36 eV, against a bar of 0.40 and 0.26 for predicting no change"}}, "notes": ["every interface is clean and at 0 K; the search lets the outer 3 to 4 Å of each crystal mix, which for a reactive metal can take up most or all of the contact, as that may be only 11 Å thick", "the search is short and can miss the lowest arrangement, and the barriers have no image lowering or band bending", "the k-mesh is shifted to leave out the zone's centre, so states at a band's very edge aren't sampled; a negative barrier means that the Fermi level lies in the band, and its size is rough", "VASP supplied the band edges' small steps from the k-mesh to the true extrema, and the spin–orbit shift", "the two mixed elements' chemical potentials differ as the energies of formation of InP and AlP do, or as nearly as the contact allows", "InAlP₂ is an ordered crystal, which stands for the alloy with equal parts"], "electron_barrier_eV": 1.1, "hole_barrier_eV": 1.13, "hse06_band_gap_eV": 2.23, "interface_energy_J_per_m2": 1.75, "interface_energy_with_no_reservoir_J_per_m2": 1.78, "values_are": "means over the cells", "cells_without_a_result": 0, "barrier_standard_error_eV": 0.1, "barrier_standard_error_is": "from the 0.14 eV by which such a contact's cells usually scatter", "chemical_potentials_against_the_elements_eV": {"In": -0.36, "Al": -1.1, "P": -0.36, "Co": -0.49, "Si": -0.49}, "cells": [{"contact_face": "(100)", "contact_strains_percent": [2.3, -3.2], "area_angstrom2": 114.2, "formula": "Al30Co72In35P65Si72", "electron_barrier_eV": 1.15, "hole_barrier_eV": 1.09, "interface_energy_J_per_m2": 1.72, "k_mesh": [4, 2, 1], "largest_force_eV_per_angstrom": 0.064, "relaxation_settled": true, "thickest_mixed_layer_angstrom": 0.0, "contact_atoms": 144, "contact_atoms_over_3.6_angstrom_from_the_semiconductors": 99, "structure_from_the_learned_potential": {"lattice_angstrom": [[-8.024, 5.692, 0.0], [-4.012, -11.384, 0.0], [2.231, -7.56, 40.035]], "species": ["Co", "Co", "Co", "Co", "Co", "Co", "Si", "Si", "Si", "Si", "Si", "Si", "Si", "Si", "Co", "Co", "Si", "Si", "Si", "Co", "Co", "Co", "Si", "Co", "Co", "Co", "Co", "Co", "Co", "Si", "Co", "Si", "Si", "Si", "Si", "Si", "Co", "Si", "Si", "Si", "Co", "Si", "Co", "Co", "Co", "Co", "Si", "Si", "In", "In", "In", "P", "P", "In", "P", "In", "P", "P", "P", "P", "P", "Al", "Al", "Al", "P", "Al", "P", "Al", "In", "In", "In", "In", "P", "In", "P", "P", "P", "P", "Al", "P", "Al", "P", "Al", "P", "Al", "P", "Al", "P", "In", "In", "In", "In", "In", "P", "P", "P", "P", "P", "Al", "P", "Al", "P", "Al", "P", "Al", "P", "Al", "P", "In", "In", "In", "In", "In", "P", "P", "P", "P", "P", "Al", "P", "Al", "P", "Al", "P", "Al", "P", "Al", "P", "In", "In", "In", "In", "In", "P", "P", "P", "P", "P", "Al", "P", "Al", "P", "Al", "P", "Al", "P", "Al", "P", "P", "P", "P", "P", "P", "In", "In", "In", "In", "In", "Al", "Al", "P", "Al", "P", "P", "Al", "P", "Al", "P", "In", "P", "In", "P", "P", "In", "P", "P", "In", "In", "Si", "Co", "Si", "Co", "Co", "Co", "Si", "Si", "Si", "Si", "Co", "Co", "Si", "Si", "Si", "Si", "Si", "Si", "Co", "Co", "Co", "Co", "Co", "Co", "Co", "Co", "Si", "Co", "Co", "Si", "Si", "Si", "Co", "Si", "Si", "Co", "Si", "Si", "Si", "Si", "Si", "Si", "Co", "Co", "Co", "Co", "Co", "Co", "Co", "Co", "Co", "Co", "Co", "Co", "Si", "Si", "Si", "Si", "Si", "Si", "Si", "Si", "Si", "Si", "Si", "Si", "Co", "Co", "Co", "Co", "Co", "Co", "Co", "Co", "Co", "Co", "Co", "Co", "Si", "Si", "Si", "Si", "Si", "Si", "Si", "Si", "Si", "Si", "Si", "Si", "Co", "Co", "Co", "Co", "Co", "Co"], "cartesian_positions_angstrom": [[-3.275, -2.053, -17.203], [-5.262, -7.743, -17.19], [-7.291, -3.945, -17.182], [-5.299, 1.746, -17.164], [-11.293, -5.85, -17.156], [-9.307, -0.14, -17.147], [-5.053, -0.56, -17.126], [-7.046, -6.262, -17.114], [-9.075, -2.474, -17.101], [-3.054, -4.377, -17.087], [-5.056, -10.074, -17.087], [-7.056, 3.214, -17.064], [-7.318, -8.774, -16.331], [-5.319, -3.071, -16.324], [-3.114, 0.35, -16.298], [-7.163, -1.499, -16.285], [-9.303, -4.976, -16.276], [-1.296, -1.167, -16.269], [-7.295, 0.738, -16.254], [-5.121, -5.311, -16.264], [-11.134, -3.417, -16.251], [-9.13, -7.222, -16.245], [-3.324, -6.862, -16.227], [-9.118, 2.28, -16.223], [-4.694, -1.332, -15.053], [-6.639, -7.036, -15.05], [-8.67, -3.254, -14.981], [-0.674, 0.527, -14.972], [-2.684, -5.125, -14.936], [-2.919, -2.711, -14.948], [-6.608, 2.433, -14.875], [-4.91, -8.54, -14.833], [-6.91, 4.746, -14.809], [-8.974, -0.951, -14.8], [-6.912, -4.768, -14.718], [-4.889, 0.91, -14.719], [-2.836, 1.835, -14.256], [-6.631, -2.321, -14.244], [-10.666, -4.284, -14.147], [-8.616, 1.431, -14.138], [-4.855, -3.8, -14.14], [-4.51, 3.345, -14.114], [-8.881, -5.757, -14.053], [-2.917, -7.693, -14.008], [-6.95, -0.098, -13.991], [-0.83, -1.95, -14.009], [-4.691, -6.045, -13.966], [-2.677, -0.382, -13.879], [-2.741, -3.854, -12.45], [-6.66, 2.672, -12.168], [-9.343, -2.768, -12.172], [-8.735, -6.854, -12.064], [-4.154, -7.193, -12.069], [-6.42, -8.504, -12.03], [-7.281, -1.176, -11.998], [-5.587, -3.121, -11.824], [-0.784, -1.288, -11.858], [-3.011, -1.216, -11.722], [-10.018, -4.268, -10.177], [-1.974, -4.604, -10.13], [-5.967, 1.318, -10.072], [-0.067, 0.178, -10.128], [-8.15, -5.732, -10.038], [-3.959, -5.925, -10.026], [-5.999, -4.645, -9.915], [-7.879, -0.055, -9.996], [-2.026, 1.508, -9.919], [-3.885, 0.093, -9.914], [-1.976, -2.89, -8.14], [-10.006, -2.886, -8.048], [-6.055, 2.861, -8.051], [-5.999, -2.897, -8.035], [-8.036, 4.464, -8.111], [-6.038, -8.426, -7.912], [-4.002, -1.332, -8.018], [-8.08, -6.961, -8.003], [-7.993, -1.337, -8.007], [-3.963, -7.031, -7.948], [-8.024, -5.692, -6.018], [-6.018, 1.294, -6.018], [-8.024, 0.0, -6.018], [-10.03, -4.398, -6.018], [-4.012, -5.692, -6.018], [-2.006, 1.294, -6.018], [-4.012, 0.0, -6.018], [-6.018, -4.398, -6.018], [-12.035, -5.692, -6.018], [-2.006, -4.398, -6.018], [-6.018, 2.846, -4.012], [-10.03, -2.846, -4.012], [-6.018, -8.538, -4.012], [-6.018, -2.846, -4.012], [-2.006, -2.846, -4.012], [-8.024, -6.986, -4.012], [-8.024, -1.294, -4.012], [-4.012, -6.986, -4.012], [-4.012, -1.294, -4.012], [-8.024, 4.398, -4.012], [-8.024, -5.692, -2.006], [-6.018, 1.294, -2.006], [-8.024, 0.0, -2.006], [-10.03, -4.398, -2.006], [-4.012, -5.692, -2.006], [-2.006, 1.294, -2.006], [-4.012, 0.0, -2.006], [-6.018, -4.398, -2.006], [-12.035, -5.692, -2.006], [-2.006, -4.398, -2.006], [-6.018, 2.846, 0.0], [-10.03, -2.846, 0.0], [-6.018, -8.538, 0.0], [-6.018, -2.846, 0.0], [-2.006, -2.846, 0.0], [-8.024, -6.986, 0.0], [-8.024, -1.294, 0.0], [-4.012, -6.986, 0.0], [-4.012, -1.294, 0.0], [-8.024, 4.398, 0.0], [-8.024, -5.692, 2.006], [-6.018, 1.294, 2.006], [-8.024, 0.0, 2.006], [-10.03, -4.398, 2.006], [-4.012, -5.692, 2.006], [-2.006, 1.294, 2.006], [-4.012, 0.0, 2.006], [-6.018, -4.398, 2.006], [-12.035, -5.692, 2.006], [-2.006, -4.398, 2.006], [-6.018, 2.846, 4.012], [-10.03, -2.846, 4.012], [-6.018, -8.538, 4.012], [-6.018, -2.846, 4.012], [-2.006, -2.846, 4.012], [-8.024, -6.986, 4.012], [-8.024, -1.294, 4.012], [-4.012, -6.986, 4.012], [-4.012, -1.294, 4.012], [-8.024, 4.398, 4.012], [-8.024, -5.692, 6.018], [-6.018, 1.294, 6.018], [-8.024, 0.0, 6.018], [-10.03, -4.398, 6.018], [-4.012, -5.692, 6.018], [-2.006, 1.294, 6.018], [-4.012, 0.0, 6.018], [-6.018, -4.398, 6.018], [-12.035, -5.692, 6.018], [-2.006, -4.398, 6.018], [-8.013, -1.339, 7.978], [-4.001, -7.042, 7.986], [-8.015, -6.986, 8.016], [-8.044, 4.438, 8.037], [-4.039, -1.223, 8.105], [-2.036, -2.778, 8.0], [-6.026, 2.891, 8.002], [-10.017, -2.892, 8.042], [-5.994, -2.877, 8.049], [-6.038, -8.558, 8.048], [-7.966, 0.063, 9.888], [-3.911, -5.756, 9.971], [-1.978, -4.411, 9.928], [-0.121, 0.031, 10.056], [-10.036, -4.522, 10.008], [-6.0, -4.575, 10.014], [-8.042, -5.822, 10.102], [-6.044, 1.398, 10.024], [-4.068, 0.088, 10.177], [-2.048, 1.413, 10.156], [-6.011, -2.801, 11.738], [-7.889, -1.181, 11.826], [-9.685, -2.979, 11.94], [-3.596, -6.853, 12.028], [-4.031, -1.313, 12.104], [-6.412, 2.861, 12.094], [-8.235, -7.149, 12.109], [-8.423, 4.576, 12.108], [-2.263, -3.109, 12.042], [-5.603, -8.431, 12.147], [-6.968, -0.441, 13.911], [-3.22, -5.818, 14.02], [-8.86, -6.063, 14.022], [-1.018, -0.144, 14.079], [-5.118, -1.943, 14.07], [-7.094, -7.737, 14.083], [-4.909, -4.281, 14.153], [-2.857, 1.35, 14.168], [-8.808, 3.277, 14.241], [-10.926, -2.392, 14.288], [-9.152, -3.85, 14.283], [-7.088, 1.792, 14.297], [-3.058, -1.092, 14.736], [-7.121, -2.971, 14.779], [-9.095, 0.765, 14.791], [-11.082, -4.901, 14.814], [-5.138, -6.778, 14.827], [-5.072, 2.669, 14.835], [-2.858, -3.36, 14.938], [-4.888, 0.431, 15.03], [-4.891, -9.054, 15.043], [-6.917, -5.225, 15.049], [-6.867, 4.244, 15.094], [-8.947, -1.445, 15.102], [-6.472, -1.328, 16.26], [-8.475, -7.018, 16.268], [-4.686, -2.764, 16.265], [-2.432, 0.553, 16.292], [-4.463, -5.093, 16.291], [-6.709, -8.481, 16.299], [-2.708, -6.552, 16.32], [-0.665, -0.888, 16.324], [-8.482, 2.464, 16.354], [-8.71, -4.682, 16.361], [-6.687, 0.987, 16.359], [-10.505, -3.215, 16.384], [-4.423, -0.322, 17.108], [-2.432, -4.107, 17.116], [-6.44, -5.998, 17.124], [-6.417, 3.476, 17.15], [-8.43, -2.208, 17.148], [-4.437, -9.801, 17.153], [-2.611, -1.867, 17.205], [-4.626, -7.538, 17.227], [-6.598, -3.745, 17.231], [-4.592, 1.931, 17.233], [-8.62, 0.044, 17.25], [-10.622, -5.651, 17.255], [-9.061, -3.914, 18.504], [-7.051, 1.774, 18.498], [-7.06, -7.703, 18.471], [-3.058, -5.8, 18.486], [-5.048, -2.012, 18.465], [-1.046, -0.124, 18.49], [-8.828, -6.244, 18.522], [-6.82, -0.556, 18.514], [-2.813, 1.348, 18.522], [-10.846, -2.431, 18.539], [-4.822, -4.333, 18.524], [-8.836, 3.247, 18.529], [-11.109, -4.924, 19.354], [-9.103, 0.769, 19.349], [-5.078, 2.66, 19.352], [-5.093, -6.817, 19.346], [-7.082, -3.028, 19.347], [-3.08, -1.133, 19.335], [-6.906, -5.277, 19.42], [-4.897, 0.411, 19.415], [-4.912, -9.067, 19.421], [-8.912, -1.482, 19.423], [-2.899, -3.378, 19.419], [-6.905, 4.206, 19.424], [-10.482, -3.216, 20.669], [-8.471, 2.472, 20.671], [-8.466, -7.016, 20.676], [-4.463, -5.115, 20.674], [-6.454, -1.327, 20.67], [-2.461, 0.573, 20.67], [-8.7, -4.694, 20.719], [-6.689, 0.997, 20.724], [-6.7, -8.48, 20.738], [-2.689, -6.58, 20.727], [-4.686, -2.793, 20.731], [-0.682, -0.897, 20.725], [-8.425, -2.208, 21.538], [-6.425, 3.486, 21.549], [-6.433, -6.002, 21.56], [-2.422, -4.108, 21.553], [-4.428, -0.312, 21.555], [-4.434, -9.792, 21.544], [-10.632, -5.65, 21.592], [-8.622, 0.042, 21.585], [-4.613, 1.941, 21.615], [-4.625, -7.539, 21.603], [-6.607, -3.759, 21.612], [-2.612, -1.86, 21.603]]}, "structure_relaxed_in_r2scan": {"lattice_angstrom": [[-8.024, 5.692, 0.0], [-4.012, -11.384, 0.0], [2.238, -7.574, 40.056]], "species": ["Co", "Co", "Co", "Co", "Co", "Co", "Si", "Si", "Si", "Si", "Si", "Si", "Si", "Si", "Co", "Co", "Si", "Si", "Si", "Co", "Co", "Co", "Si", "Co", "Co", "Co", "Co", "Co", "Co", "Si", "Co", "Si", "Si", "Si", "Si", "Si", "Co", "Si", "Si", "Si", "Co", "Si", "Co", "Co", "Co", "Co", "Si", "Si", "In", "In", "In", "P", "P", "In", "P", "In", "P", "P", "P", "P", "P", "Al", "Al", "Al", "P", "Al", "P", "Al", "In", "In", "In", "In", "P", "In", "P", "P", "P", "P", "Al", "P", "Al", "P", "Al", "P", "Al", "P", "Al", "P", "In", "In", "In", "In", "In", "P", "P", "P", "P", "P", "Al", "P", "Al", "P", "Al", "P", "Al", "P", "Al", "P", "In", "In", "In", "In", "In", "P", "P", "P", "P", "P", "Al", "P", "Al", "P", "Al", "P", "Al", "P", "Al", "P", "In", "In", "In", "In", "In", "P", "P", "P", "P", "P", "Al", "P", "Al", "P", "Al", "P", "Al", "P", "Al", "P", "P", "P", "P", "P", "P", "In", "In", "In", "In", "In", "Al", "Al", "P", "Al", "P", "P", "Al", "P", "Al", "P", "In", "P", "In", "P", "P", "In", "P", "P", "In", "In", "Si", "Co", "Si", "Co", "Co", "Co", "Si", "Si", "Si", "Si", "Co", "Co", "Si", "Si", "Si", "Si", "Si", "Si", "Co", "Co", "Co", "Co", "Co", "Co", "Co", "Co", "Si", "Co", "Co", "Si", "Si", "Si", "Co", "Si", "Si", "Co", "Si", "Si", "Si", "Si", "Si", "Si", "Co", "Co", "Co", "Co", "Co", "Co", "Co", "Co", "Co", "Co", "Co", "Co", "Si", "Si", "Si", "Si", "Si", "Si", "Si", "Si", "Si", "Si", "Si", "Si", "Co", "Co", "Co", "Co", "Co", "Co", "Co", "Co", "Co", "Co", "Co", "Co", "Si", "Si", "Si", "Si", "Si", "Si", "Si", "Si", "Si", "Si", "Si", "Si", "Co", "Co", "Co", "Co", "Co", "Co"], "cartesian_positions_angstrom": [[-3.285, -2.029, -17.203], [-5.264, -7.72, -17.184], [-7.293, -3.931, -17.176], [-5.297, 1.764, -17.162], [-11.298, -5.832, -17.143], [-9.307, -0.126, -17.142], [-5.057, -0.538, -17.146], [-7.049, -6.241, -17.131], [-9.075, -2.462, -17.108], [-3.051, -4.364, -17.1], [-5.061, -10.056, -17.101], [-7.053, 3.227, -17.08], [-7.316, -8.769, -16.347], [-5.319, -3.061, -16.342], [-3.103, 0.35, -16.304], [-7.152, -1.492, -16.284], [-9.295, -4.974, -16.276], [-1.294, -1.162, -16.285], [-7.287, 0.741, -16.266], [-5.11, -5.301, -16.253], [-11.118, -3.411, -16.246], [-9.118, -7.223, -16.239], [-3.321, -6.856, -16.238], [-9.1, 2.29, -16.211], [-4.691, -1.313, -15.067], [-6.629, -7.032, -15.064], [-8.665, -3.246, -14.953], [-0.675, 0.521, -14.98], [-2.693, -5.123, -14.932], [-2.931, -2.71, -14.968], [-6.612, 2.427, -14.86], [-4.908, -8.533, -14.83], [-6.916, 4.743, -14.809], [-8.988, -0.938, -14.814], [-6.915, -4.766, -14.715], [-4.884, 0.926, -14.72], [-2.82, 1.836, -14.276], [-6.614, -2.317, -14.265], [-10.681, -4.287, -14.174], [-8.628, 1.428, -14.149], [-4.856, -3.796, -14.155], [-4.489, 3.348, -14.125], [-8.885, -5.775, -14.062], [-2.913, -7.707, -14.014], [-6.957, -0.112, -13.996], [-0.821, -1.967, -13.987], [-4.689, -6.039, -13.988], [-2.684, -0.386, -13.928], [-2.742, -3.798, -12.435], [-6.681, 2.659, -12.164], [-9.347, -2.812, -12.194], [-8.763, -6.874, -12.055], [-4.168, -7.186, -12.098], [-6.436, -8.522, -12.04], [-7.287, -1.201, -12.002], [-5.659, -3.209, -11.848], [-0.733, -1.281, -11.838], [-2.952, -1.202, -11.748], [-10.017, -4.26, -10.155], [-1.978, -4.61, -10.125], [-5.982, 1.304, -10.07], [-0.053, 0.18, -10.094], [-8.173, -5.75, -10.026], [-3.955, -5.936, -10.026], [-6.011, -4.678, -9.9], [-7.887, -0.079, -9.988], [-2.037, 1.482, -9.925], [-3.901, 0.07, -9.918], [-1.972, -2.894, -8.14], [-10.006, -2.876, -8.032], [-6.063, 2.854, -8.052], [-6.0, -2.902, -8.041], [-8.036, 4.461, -8.096], [-6.044, -8.443, -7.922], [-4.002, -1.344, -8.013], [-8.087, -6.974, -7.994], [-7.994, -1.344, -7.997], [-3.974, -7.038, -7.949], [-8.024, -5.692, -6.018], [-6.018, 1.294, -6.018], [-8.024, 0.0, -6.018], [-10.03, -4.398, -6.018], [-4.012, -5.692, -6.018], [-2.006, 1.294, -6.018], [-4.012, 0.0, -6.018], [-6.018, -4.398, -6.018], [-12.035, -5.692, -6.018], [-2.006, -4.398, -6.018], [-6.018, 2.846, -4.012], [-10.03, -2.846, -4.012], [-6.018, -8.538, -4.012], [-6.018, -2.846, -4.012], [-2.006, -2.846, -4.012], [-8.024, -6.986, -4.012], [-8.024, -1.294, -4.012], [-4.012, -6.986, -4.012], [-4.012, -1.294, -4.012], [-8.024, 4.398, -4.012], [-8.024, -5.692, -2.006], [-6.018, 1.294, -2.006], [-8.024, 0.0, -2.006], [-10.03, -4.398, -2.006], [-4.012, -5.692, -2.006], [-2.006, 1.294, -2.006], [-4.012, 0.0, -2.006], [-6.018, -4.398, -2.006], [-12.035, -5.692, -2.006], [-2.006, -4.398, -2.006], [-6.018, 2.846, 0.0], [-10.03, -2.846, 0.0], [-6.018, -8.538, 0.0], [-6.018, -2.846, 0.0], [-2.006, -2.846, 0.0], [-8.024, -6.986, 0.0], [-8.024, -1.294, 0.0], [-4.012, -6.986, 0.0], [-4.012, -1.294, 0.0], [-8.024, 4.398, 0.0], [-8.024, -5.692, 2.006], [-6.018, 1.294, 2.006], [-8.024, 0.0, 2.006], [-10.03, -4.398, 2.006], [-4.012, -5.692, 2.006], [-2.006, 1.294, 2.006], [-4.012, 0.0, 2.006], [-6.018, -4.398, 2.006], [-12.035, -5.692, 2.006], [-2.006, -4.398, 2.006], [-6.018, 2.846, 4.012], [-10.03, -2.846, 4.012], [-6.018, -8.538, 4.012], [-6.018, -2.846, 4.012], [-2.006, -2.846, 4.012], [-8.024, -6.986, 4.012], [-8.024, -1.294, 4.012], [-4.012, -6.986, 4.012], [-4.012, -1.294, 4.012], [-8.024, 4.398, 4.012], [-8.024, -5.692, 6.018], [-6.018, 1.294, 6.018], [-8.024, 0.0, 6.018], [-10.03, -4.398, 6.018], [-4.012, -5.692, 6.018], [-2.006, 1.294, 6.018], [-4.012, 0.0, 6.018], [-6.018, -4.398, 6.018], [-12.035, -5.692, 6.018], [-2.006, -4.398, 6.018], [-8.02, -1.354, 7.98], [-4.002, -7.05, 7.986], [-8.025, -6.99, 8.011], [-8.049, 4.426, 8.035], [-4.042, -1.23, 8.091], [-2.044, -2.783, 8.008], [-6.028, 2.881, 8.008], [-10.024, -2.906, 8.05], [-5.991, -2.881, 8.055], [-6.043, -8.548, 8.032], [-7.964, 0.049, 9.883], [-3.906, -5.765, 9.96], [-1.976, -4.417, 9.935], [-0.163, 0.026, 10.041], [-10.059, -4.544, 10.012], [-6.0, -4.585, 10.009], [-8.048, -5.832, 10.096], [-6.056, 1.397, 10.037], [-4.086, 0.07, 10.154], [-2.072, 1.418, 10.133], [-5.998, -2.839, 11.756], [-7.873, -1.188, 11.841], [-9.661, -2.998, 11.937], [-3.599, -6.881, 12.04], [-4.025, -1.341, 12.06], [-6.428, 2.89, 12.097], [-8.252, -7.125, 12.122], [-8.472, 4.543, 12.127], [-2.353, -3.254, 12.131], [-5.626, -8.453, 12.154], [-6.983, -0.434, 13.925], [-3.226, -5.776, 13.995], [-8.861, -6.036, 14.025], [-1.024, -0.116, 14.09], [-5.114, -1.934, 14.073], [-7.102, -7.721, 14.082], [-4.929, -4.264, 14.157], [-2.856, 1.362, 14.188], [-8.797, 3.291, 14.217], [-10.918, -2.376, 14.259], [-9.15, -3.818, 14.286], [-7.084, 1.809, 14.302], [-3.051, -1.083, 14.736], [-7.119, -2.981, 14.812], [-9.085, 0.764, 14.795], [-11.067, -4.894, 14.797], [-5.136, -6.765, 14.825], [-5.062, 2.662, 14.816], [-2.85, -3.358, 14.909], [-4.898, 0.42, 15.019], [-4.876, -9.041, 15.018], [-6.904, -5.234, 15.052], [-6.859, 4.247, 15.082], [-8.947, -1.442, 15.101], [-6.461, -1.32, 16.239], [-8.466, -7.013, 16.241], [-4.671, -2.762, 16.265], [-2.41, 0.563, 16.282], [-4.439, -5.081, 16.272], [-6.695, -8.472, 16.3], [-2.708, -6.551, 16.324], [-0.654, -0.89, 16.333], [-8.472, 2.472, 16.335], [-8.71, -4.68, 16.351], [-6.684, 0.987, 16.359], [-10.504, -3.2, 16.368], [-4.411, -0.322, 17.105], [-2.425, -4.1, 17.117], [-6.433, -5.998, 17.128], [-6.403, 3.474, 17.144], [-8.422, -2.211, 17.145], [-4.429, -9.793, 17.154], [-2.599, -1.858, 17.186], [-4.624, -7.53, 17.205], [-6.59, -3.739, 17.209], [-4.589, 1.933, 17.207], [-8.619, 0.055, 17.222], [-10.616, -5.647, 17.229], [-9.062, -3.92, 18.508], [-7.054, 1.767, 18.5], [-7.062, -7.712, 18.481], [-3.061, -5.804, 18.496], [-5.051, -2.016, 18.468], [-1.045, -0.128, 18.496], [-8.82, -6.242, 18.53], [-6.817, -0.554, 18.524], [-2.807, 1.351, 18.53], [-10.841, -2.427, 18.546], [-4.814, -4.331, 18.529], [-8.83, 3.25, 18.538], [-11.1, -4.928, 19.349], [-9.096, 0.768, 19.344], [-5.067, 2.656, 19.35], [-5.085, -6.821, 19.348], [-7.072, -3.032, 19.347], [-3.073, -1.134, 19.337], [-6.881, -5.278, 19.41], [-4.876, 0.409, 19.402], [-4.891, -9.069, 19.412], [-8.885, -1.485, 19.406], [-2.878, -3.376, 19.407], [-6.88, 4.202, 19.409], [-10.473, -3.214, 20.68], [-8.46, 2.479, 20.685], [-8.455, -7.012, 20.693], [-4.453, -5.108, 20.688], [-6.446, -1.32, 20.69], [-2.45, 0.58, 20.686], [-8.694, -4.697, 20.722], [-6.684, 0.996, 20.73], [-6.695, -8.483, 20.747], [-2.682, -6.581, 20.73], [-4.683, -2.793, 20.741], [-0.678, -0.897, 20.732], [-8.421, -2.206, 21.533], [-6.422, 3.486, 21.546], [-6.425, -6.003, 21.563], [-2.421, -4.104, 21.551], [-4.424, -0.313, 21.555], [-4.433, -9.793, 21.544], [-10.634, -5.652, 21.596], [-8.631, 0.043, 21.582], [-4.624, 1.938, 21.621], [-4.63, -7.538, 21.602], [-6.615, -3.762, 21.616], [-2.623, -1.858, 21.606]]}}, {"contact_face": "(100)", "contact_strains_percent": [2.3, -3.2], "area_angstrom2": 114.2, "formula": "Al35Co73In35P71Si72", "electron_barrier_eV": 1.05, "hole_barrier_eV": 1.18, "interface_energy_J_per_m2": 1.78, "rough_electron_barriers_at_the_semiconductors_upper_and_lower_faces_from_the_field_in_its_middle_eV": [0.97, 1.13], "k_mesh": [4, 2, 1], "largest_force_eV_per_angstrom": 0.061, "relaxation_settled": true, "thickest_mixed_layer_angstrom": 0.0, "contact_atoms": 145, "contact_atoms_over_3.6_angstrom_from_the_semiconductors": 101, "structure_from_the_learned_potential": {"lattice_angstrom": [[-8.024, 5.692, 0.0], [-4.012, -11.384, 0.0], [1.774, 5.167, 42.042]], "species": ["Co", "Co", "Co", "Co", "Co", "Co", "Si", "Si", "Si", "Si", "Si", "Si", "Si", "Co", "Si", "Si", "Co", "Si", "Si", "Co", "Co", "Si", "Co", "Co", "Co", "Co", "Co", "Co", "Si", "Co", "Co", "Si", "Si", "Si", "Si", "Si", "Si", "Co", "Si", "Si", "Co", "Co", "Co", "Si", "Co", "Co", "Si", "Si", "P", "Al", "Al", "P", "P", "P", "Al", "Al", "P", "Al", "P", "In", "In", "In", "P", "P", "In", "P", "In", "P", "P", "P", "P", "Al", "P", "Al", "Al", "Al", "P", "Al", "In", "In", "In", "In", "In", "P", "P", "P", "P", "P", "Al", "P", "Al", "P", "Al", "P", "Al", "P", "Al", "P", "In", "In", "In", "In", "In", "P", "P", "P", "P", "P", "Al", "P", "Al", "P", "Al", "P", "Al", "P", "Al", "P", "In", "In", "In", "In", "In", "P", "P", "P", "P", "P", "Al", "P", "Al", "P", "Al", "P", "Al", "P", "Al", "P", "In", "In", "In", "In", "In", "P", "P", "P", "P", "P", "Al", "P", "Al", "P", "Al", "P", "Al", "P", "Al", "P", "P", "P", "P", "P", "P", "In", "In", "In", "In", "In", "Al", "P", "P", "P", "Al", "Al", "Al", "P", "Al", "P", "P", "In", "P", "In", "P", "In", "P", "In", "P", "In", "P", "Co", "Co", "Co", "Si", "Si", "Si", "Co", "Co", "Si", "Si", "Si", "Co", "Si", "Co", "Si", "Co", "Si", "Si", "Si", "Co", "Si", "Co", "Co", "Co", "Co", "Co", "Co", "Co", "Si", "Si", "Si", "Si", "Co", "Co", "Si", "Co", "Si", "Si", "Si", "Si", "Si", "Si", "Si", "Co", "Co", "Co", "Co", "Co", "Co", "Co", "Co", "Co", "Co", "Co", "Co", "Si", "Si", "Si", "Si", "Si", "Si", "Si", "Si", "Si", "Si", "Si", "Si", "Co", "Co", "Co", "Co", "Co", "Co", "Co", "Co", "Co", "Co", "Co", "Co", "Si", "Si", "Si", "Si", "Si", "Si", "Si", "Si", "Si", "Si", "Si", "Si", "Co", "Co", "Co", "Co", "Co", "Co"], "cartesian_positions_angstrom": [[-3.15, 1.79, -19.049], [-5.156, -3.896, -19.029], [-9.168, -5.789, -19.027], [-3.146, -7.698, -19.023], [-7.158, -0.129, -19.004], [-1.154, -2.039, -18.999], [-4.682, 0.096, -18.967], [-4.724, -9.393, -18.95], [-6.718, 3.887, -18.945], [-6.722, -5.587, -18.939], [-2.696, -3.721, -18.894], [-8.707, -1.813, -18.89], [-4.071, -5.834, -18.118], [-5.705, 1.949, -18.123], [-2.05, -0.127, -18.113], [-8.071, -7.715, -18.117], [-7.775, 5.698, -18.114], [-10.079, -3.911, -18.109], [-6.071, -2.028, -18.1], [-5.757, -7.582, -18.101], [-3.721, -1.875, -18.097], [-8.076, 1.762, -18.08], [-9.721, 0.013, -18.054], [-7.72, -3.734, -18.05], [-5.884, -5.252, -16.885], [-3.834, 0.458, -16.878], [-3.899, -9.04, -16.88], [-5.89, 4.236, -16.864], [-6.232, 0.23, -16.818], [-1.864, -3.353, -16.721], [-7.846, -1.47, -16.676], [-8.324, -5.466, -16.68], [-4.421, -3.538, -16.657], [-10.368, -1.692, -16.584], [-8.274, 4.002, -16.573], [-6.327, -9.234, -16.47], [-10.916, -5.23, -16.038], [-3.318, -5.406, -15.978], [-2.898, -1.456, -15.952], [-4.934, -7.151, -15.952], [-7.308, -7.268, -15.949], [-9.313, -3.576, -15.935], [-7.236, 2.072, -15.934], [-8.885, 0.398, -15.904], [-5.226, -1.536, -15.923], [-1.233, 0.26, -15.899], [-4.848, 2.408, -15.871], [-6.842, -3.331, -15.742], [-2.196, -4.121, -14.52], [-6.98, -0.677, -14.417], [-4.265, -0.059, -14.141], [-2.155, 1.154, -14.044], [-6.058, 1.587, -14.041], [-9.911, -4.535, -13.983], [-8.022, -6.056, -13.958], [-4.371, -5.523, -13.948], [-6.377, -4.356, -13.751], [-0.063, 0.044, -13.788], [-7.986, -1.144, -12.224], [-2.096, -2.835, -12.186], [-9.968, -2.736, -12.182], [-5.935, -8.558, -12.122], [-3.997, -6.917, -12.06], [-4.08, -1.274, -12.022], [-6.014, 2.86, -11.9], [-8.056, 4.318, -11.948], [-6.093, -2.782, -11.826], [-7.98, -7.109, -11.857], [-2.017, -4.387, -10.14], [-10.018, -4.35, -10.128], [-1.976, 1.306, -10.055], [-8.024, 0.02, -10.116], [-6.003, 1.242, -9.984], [-3.968, -0.013, -10.02], [-4.012, -5.697, -10.007], [-8.015, 5.711, -10.005], [-6.019, -4.418, -9.923], [-8.032, -5.681, -9.976], [-1.994, -2.868, -8.059], [-10.022, -2.869, -8.049], [-6.018, -8.534, -8.033], [-6.019, 2.841, -8.008], [-6.022, -2.802, -7.976], [-8.045, -1.273, -8.078], [-8.016, 4.396, -8.023], [-3.996, -6.997, -8.019], [-3.985, -1.299, -8.015], [-8.033, -6.993, -7.999], [-8.024, -5.692, -6.018], [-6.018, 1.294, -6.018], [-8.024, 0.0, -6.018], [-10.03, -4.398, -6.018], [-4.012, -5.692, -6.018], [-2.006, 1.294, -6.018], [-4.012, 0.0, -6.018], [-6.018, -4.398, -6.018], [-12.035, -5.692, -6.018], [-2.006, -4.398, -6.018], [-6.018, 2.846, -4.012], [-10.03, -2.846, -4.012], [-6.018, -8.538, -4.012], [-6.018, -2.846, -4.012], [-2.006, -2.846, -4.012], [-8.024, -6.986, -4.012], [-8.024, -1.294, -4.012], [-4.012, -6.986, -4.012], [-4.012, -1.294, -4.012], [-8.024, 4.398, -4.012], [-8.024, -5.692, -2.006], [-6.018, 1.294, -2.006], [-8.024, 0.0, -2.006], [-10.03, -4.398, -2.006], [-4.012, -5.692, -2.006], [-2.006, 1.294, -2.006], [-4.012, 0.0, -2.006], [-6.018, -4.398, -2.006], [-12.035, -5.692, -2.006], [-2.006, -4.398, -2.006], [-6.018, 2.846, 0.0], [-10.03, -2.846, 0.0], [-6.018, -8.538, 0.0], [-6.018, -2.846, 0.0], [-2.006, -2.846, 0.0], [-8.024, -6.986, 0.0], [-8.024, -1.294, 0.0], [-4.012, -6.986, 0.0], [-4.012, -1.294, 0.0], [-8.024, 4.398, 0.0], [-8.024, -5.692, 2.006], [-6.018, 1.294, 2.006], [-8.024, 0.0, 2.006], [-10.03, -4.398, 2.006], [-4.012, -5.692, 2.006], [-2.006, 1.294, 2.006], [-4.012, 0.0, 2.006], [-6.018, -4.398, 2.006], [-12.035, -5.692, 2.006], [-2.006, -4.398, 2.006], [-6.018, 2.846, 4.012], [-10.03, -2.846, 4.012], [-6.018, -8.538, 4.012], [-6.018, -2.846, 4.012], [-2.006, -2.846, 4.012], [-8.024, -6.986, 4.012], [-8.024, -1.294, 4.012], [-4.012, -6.986, 4.012], [-4.012, -1.294, 4.012], [-8.024, 4.398, 4.012], [-8.024, -5.692, 6.018], [-6.018, 1.294, 6.018], [-8.024, 0.0, 6.018], [-10.03, -4.398, 6.018], [-4.012, -5.692, 6.018], [-2.006, 1.294, 6.018], [-4.012, 0.0, 6.018], [-6.018, -4.398, 6.018], [-12.035, -5.692, 6.018], [-2.006, -4.398, 6.018], [-8.058, 4.343, 7.92], [-3.982, -6.99, 8.002], [-8.065, -6.99, 8.033], [-4.011, -1.309, 8.08], [-7.993, -1.25, 8.08], [-6.027, -8.474, 7.969], [-9.985, -2.805, 7.971], [-6.018, -2.854, 8.046], [-2.032, -2.9, 8.065], [-6.041, 2.823, 8.074], [-0.077, 0.053, 9.809], [-10.049, -4.417, 9.911], [-2.031, 1.396, 9.949], [-6.003, -4.538, 9.964], [-3.999, 0.094, 10.035], [-8.079, -5.716, 10.053], [-4.007, -5.822, 10.074], [-2.034, -4.481, 10.11], [-7.988, -0.089, 10.201], [-6.037, 1.298, 10.15], [-8.025, 4.2, 11.539], [-10.036, -2.951, 11.92], [-4.146, -7.211, 12.061], [-2.14, -2.914, 12.108], [-7.77, -1.495, 12.149], [-6.287, -8.664, 12.14], [-8.176, -6.783, 12.21], [-6.064, -3.455, 12.228], [-3.636, -0.539, 12.346], [-5.44, 2.161, 12.5], [-11.274, -5.753, 12.968], [-1.486, -0.363, 13.094], [-3.336, 1.199, 14.092], [-9.467, -6.438, 14.172], [-6.984, -6.098, 14.165], [-4.356, -6.344, 14.209], [-5.053, -0.574, 14.208], [-3.294, -8.284, 14.235], [-7.406, -0.732, 14.276], [-4.929, -9.921, 14.286], [-7.128, 3.24, 14.36], [-8.996, -2.334, 14.378], [-5.431, -4.435, 14.392], [-3.07, -4.254, 14.411], [-1.412, -2.633, 14.472], [-8.359, 1.156, 15.037], [-5.951, 1.397, 15.07], [-10.257, -4.45, 15.089], [-4.241, 3.112, 15.09], [-6.322, -2.544, 15.117], [-5.966, -8.049, 15.136], [-2.348, -0.711, 15.138], [-7.966, 5.176, 15.199], [-10.028, -0.47, 15.216], [-7.974, -4.286, 15.22], [-4.005, -2.399, 15.337], [-4.125, -0.099, 16.425], [-6.107, 3.659, 16.423], [-4.113, -9.586, 16.426], [-2.543, 1.569, 16.428], [-8.564, -6.039, 16.452], [-6.567, -0.306, 16.472], [-10.634, -2.182, 16.483], [-6.151, -5.809, 16.476], [-8.135, -1.997, 16.503], [-4.579, -4.184, 16.532], [-2.13, -3.931, 16.538], [-8.579, 3.454, 16.544], [-5.157, -7.648, 17.266], [-5.177, 1.793, 17.279], [-11.192, -5.776, 17.311], [-9.208, -0.098, 17.34], [-7.194, -3.889, 17.334], [-3.199, -1.981, 17.377], [-7.524, -7.864, 17.357], [-9.555, -4.044, 17.371], [-1.512, -0.246, 17.369], [-7.517, 1.634, 17.382], [-5.555, -2.128, 17.423], [-3.515, -5.94, 17.471], [-3.369, 1.253, 18.619], [-1.36, -2.53, 18.669], [-7.389, -0.631, 18.652], [-5.396, -4.437, 18.674], [-3.382, -8.244, 18.653], [-9.393, -6.342, 18.625], [-4.935, -0.416, 18.7], [-2.935, -4.216, 18.732], [-8.955, -2.328, 18.7], [-6.948, -6.129, 18.68], [-4.938, -9.908, 18.679], [-6.932, 3.363, 18.69], [-2.293, -0.648, 19.531], [-8.31, 1.24, 19.536], [-6.32, -2.555, 19.541], [-4.31, -6.369, 19.546], [-10.326, -4.462, 19.523], [-4.301, 3.129, 19.511], [-5.963, 1.406, 19.574], [-3.965, -2.382, 19.596], [-9.972, -0.509, 19.603], [-7.985, -4.299, 19.576], [-5.972, -8.095, 19.563], [-7.972, 5.195, 19.569], [-4.11, -0.096, 20.835], [-2.104, -3.898, 20.845], [-8.129, -2.004, 20.836], [-6.129, -5.811, 20.827], [-4.116, -9.605, 20.836], [-6.115, 3.691, 20.835], [-6.569, -0.309, 20.896], [-4.566, -4.116, 20.894], [-10.59, -2.226, 20.909], [-8.58, -6.012, 20.894], [-2.548, 1.581, 20.893], [-8.561, 3.482, 20.906], [-5.19, 1.819, 21.735], [-3.187, -1.977, 21.739], [-9.204, -0.081, 21.737], [-7.199, -3.878, 21.72], [-5.193, -7.69, 21.728], [-11.209, -5.783, 21.742], [-5.534, -2.136, 21.762], [-3.534, -5.953, 21.76], [-9.555, -4.052, 21.77], [-7.542, -7.837, 21.758], [-1.51, -0.245, 21.773], [-7.525, 1.66, 21.774]]}, "structure_relaxed_in_r2scan": {"lattice_angstrom": [[-8.024, 5.692, 0.0], [-4.012, -11.384, 0.0], [1.783, 5.145, 42.084]], "species": ["Co", "Co", "Co", "Co", "Co", "Co", "Si", "Si", "Si", "Si", "Si", "Si", "Si", "Co", "Si", "Si", "Co", "Si", "Si", "Co", "Co", "Si", "Co", "Co", "Co", "Co", "Co", "Co", "Si", "Co", "Co", "Si", "Si", "Si", "Si", "Si", "Si", "Co", "Si", "Si", "Co", "Co", "Co", "Si", "Co", "Co", "Si", "Si", "P", "Al", "Al", "P", "P", "P", "Al", "Al", "P", "Al", "P", "In", "In", "In", "P", "P", "In", "P", "In", "P", "P", "P", "P", "Al", "P", "Al", "Al", "Al", "P", "Al", "In", "In", "In", "In", "In", "P", "P", "P", "P", "P", "Al", "P", "Al", "P", "Al", "P", "Al", "P", "Al", "P", "In", "In", "In", "In", "In", "P", "P", "P", "P", "P", "Al", "P", "Al", "P", "Al", "P", "Al", "P", "Al", "P", "In", "In", "In", "In", "In", "P", "P", "P", "P", "P", "Al", "P", "Al", "P", "Al", "P", "Al", "P", "Al", "P", "In", "In", "In", "In", "In", "P", "P", "P", "P", "P", "Al", "P", "Al", "P", "Al", "P", "Al", "P", "Al", "P", "P", "P", "P", "P", "P", "In", "In", "In", "In", "In", "Al", "P", "P", "P", "Al", "Al", "Al", "P", "Al", "P", "P", "In", "P", "In", "P", "In", "P", "In", "P", "In", "P", "Co", "Co", "Co", "Si", "Si", "Si", "Co", "Co", "Si", "Si", "Si", "Co", "Si", "Co", "Si", "Co", "Si", "Si", "Si", "Co", "Si", "Co", "Co", "Co", "Co", "Co", "Co", "Co", "Si", "Si", "Si", "Si", "Co", "Co", "Si", "Co", "Si", "Si", "Si", "Si", "Si", "Si", "Si", "Co", "Co", "Co", "Co", "Co", "Co", "Co", "Co", "Co", "Co", "Co", "Co", "Si", "Si", "Si", "Si", "Si", "Si", "Si", "Si", "Si", "Si", "Si", "Si", "Co", "Co", "Co", "Co", "Co", "Co", "Co", "Co", "Co", "Co", "Co", "Co", "Si", "Si", "Si", "Si", "Si", "Si", "Si", "Si", "Si", "Si", "Si", "Si", "Co", "Co", "Co", "Co", "Co", "Co"], "cartesian_positions_angstrom": [[-3.165, 1.825, -19.053], [-5.17, -3.863, -19.025], [-9.162, -5.751, -19.03], [-3.135, -7.669, -19.033], [-7.15, -0.1, -18.996], [-1.152, -2.012, -18.999], [-4.697, 0.128, -18.981], [-4.735, -9.359, -18.982], [-6.726, 3.921, -18.964], [-6.739, -5.558, -18.976], [-2.696, -3.692, -18.906], [-8.715, -1.78, -18.911], [-4.069, -5.818, -18.134], [-5.697, 1.99, -18.121], [-2.06, -0.1, -18.137], [-8.081, -7.676, -18.139], [-7.792, 5.734, -18.12], [-10.089, -3.881, -18.136], [-6.078, -1.994, -18.109], [-5.772, -7.551, -18.123], [-3.736, -1.847, -18.102], [-8.07, 1.795, -18.099], [-9.73, 0.055, -18.05], [-7.721, -3.698, -18.058], [-5.888, -5.23, -16.929], [-3.826, 0.494, -16.895], [-3.917, -8.997, -16.912], [-5.9, 4.274, -16.877], [-6.235, 0.253, -16.82], [-1.844, -3.341, -16.705], [-7.84, -1.46, -16.668], [-8.333, -5.435, -16.704], [-4.421, -3.514, -16.643], [-10.37, -1.667, -16.627], [-8.272, 4.038, -16.582], [-6.32, -9.2, -16.439], [-10.928, -5.186, -16.056], [-3.345, -5.388, -15.974], [-2.879, -1.428, -15.989], [-4.939, -7.124, -15.986], [-7.279, -7.216, -15.972], [-9.307, -3.547, -15.956], [-7.17, 2.142, -15.96], [-8.824, 0.443, -15.946], [-5.198, -1.496, -15.928], [-1.233, 0.289, -15.915], [-4.812, 2.457, -15.893], [-6.822, -3.335, -15.765], [-2.169, -4.189, -14.54], [-6.998, -0.719, -14.419], [-4.242, -0.161, -14.081], [-2.146, 1.049, -13.99], [-6.015, 1.539, -14.08], [-9.871, -4.571, -14.006], [-7.988, -6.092, -13.956], [-4.418, -5.556, -13.95], [-6.395, -4.34, -13.75], [-0.037, 0.005, -13.81], [-8.006, -1.164, -12.212], [-2.094, -2.878, -12.203], [-9.979, -2.774, -12.177], [-5.963, -8.604, -12.113], [-4.018, -6.958, -12.07], [-4.081, -1.313, -11.97], [-6.016, 2.826, -11.93], [-8.056, 4.293, -11.96], [-6.11, -2.792, -11.813], [-7.989, -7.126, -11.852], [-2.026, -4.404, -10.138], [-10.031, -4.365, -10.119], [-1.985, 1.285, -10.042], [-8.029, 0.007, -10.112], [-6.01, 1.237, -9.988], [-3.98, -0.023, -9.995], [-4.024, -5.713, -10.022], [-8.023, 5.686, -10.014], [-6.034, -4.435, -9.925], [-8.043, -5.701, -9.976], [-2.0, -2.878, -8.073], [-10.027, -2.87, -8.054], [-6.019, -8.541, -8.04], [-6.025, 2.834, -8.02], [-6.029, -2.814, -7.987], [-8.048, -1.278, -8.067], [-8.023, 4.387, -8.018], [-4.004, -6.999, -8.018], [-3.994, -1.311, -7.998], [-8.038, -7.003, -7.989], [-8.024, -5.692, -6.018], [-6.018, 1.294, -6.018], [-8.024, 0.0, -6.018], [-10.03, -4.398, -6.018], [-4.012, -5.692, -6.018], [-2.006, 1.294, -6.018], [-4.012, 0.0, -6.018], [-6.018, -4.398, -6.018], [-12.035, -5.692, -6.018], [-2.006, -4.398, -6.018], [-6.018, 2.846, -4.012], [-10.03, -2.846, -4.012], [-6.018, -8.538, -4.012], [-6.018, -2.846, -4.012], [-2.006, -2.846, -4.012], [-8.024, -6.986, -4.012], [-8.024, -1.294, -4.012], [-4.012, -6.986, -4.012], [-4.012, -1.294, -4.012], [-8.024, 4.398, -4.012], [-8.024, -5.692, -2.006], [-6.018, 1.294, -2.006], [-8.024, 0.0, -2.006], [-10.03, -4.398, -2.006], [-4.012, -5.692, -2.006], [-2.006, 1.294, -2.006], [-4.012, 0.0, -2.006], [-6.018, -4.398, -2.006], [-12.035, -5.692, -2.006], [-2.006, -4.398, -2.006], [-6.018, 2.846, 0.0], [-10.03, -2.846, 0.0], [-6.018, -8.538, 0.0], [-6.018, -2.846, 0.0], [-2.006, -2.846, 0.0], [-8.024, -6.986, 0.0], [-8.024, -1.294, 0.0], [-4.012, -6.986, 0.0], [-4.012, -1.294, 0.0], [-8.024, 4.398, 0.0], [-8.024, -5.692, 2.006], [-6.018, 1.294, 2.006], [-8.024, 0.0, 2.006], [-10.03, -4.398, 2.006], [-4.012, -5.692, 2.006], [-2.006, 1.294, 2.006], [-4.012, 0.0, 2.006], [-6.018, -4.398, 2.006], [-12.035, -5.692, 2.006], [-2.006, -4.398, 2.006], [-6.018, 2.846, 4.012], [-10.03, -2.846, 4.012], [-6.018, -8.538, 4.012], [-6.018, -2.846, 4.012], [-2.006, -2.846, 4.012], [-8.024, -6.986, 4.012], [-8.024, -1.294, 4.012], [-4.012, -6.986, 4.012], [-4.012, -1.294, 4.012], [-8.024, 4.398, 4.012], [-8.024, -5.692, 6.018], [-6.018, 1.294, 6.018], [-8.024, 0.0, 6.018], [-10.03, -4.398, 6.018], [-4.012, -5.692, 6.018], [-2.006, 1.294, 6.018], [-4.012, 0.0, 6.018], [-6.018, -4.398, 6.018], [-12.035, -5.692, 6.018], [-2.006, -4.398, 6.018], [-8.051, 4.343, 7.919], [-3.994, -7.01, 7.988], [-8.075, -6.988, 8.024], [-4.012, -1.301, 8.091], [-7.977, -1.284, 8.052], [-6.044, -8.474, 7.959], [-9.991, -2.813, 7.98], [-5.999, -2.87, 8.046], [-2.03, -2.889, 8.062], [-6.037, 2.814, 8.088], [-0.105, 0.093, 9.774], [-10.069, -4.418, 9.932], [-2.057, 1.409, 9.95], [-5.998, -4.546, 9.958], [-4.01, 0.09, 10.06], [-8.081, -5.703, 10.034], [-4.02, -5.854, 10.06], [-2.014, -4.567, 10.023], [-7.958, -0.126, 10.155], [-6.04, 1.326, 10.192], [-8.179, 4.256, 11.508], [-10.044, -2.888, 11.897], [-4.16, -7.181, 12.067], [-1.774, -3.286, 12.133], [-7.781, -1.47, 12.151], [-6.274, -8.638, 12.147], [-8.167, -6.742, 12.207], [-6.119, -3.471, 12.235], [-3.634, -0.446, 12.427], [-5.374, 2.203, 12.534], [-11.328, -5.794, 12.98], [-1.524, -0.343, 13.11], [-3.318, 1.233, 14.078], [-9.484, -6.458, 14.116], [-7.002, -6.103, 14.17], [-4.348, -6.362, 14.311], [-5.066, -0.571, 14.235], [-3.262, -8.296, 14.209], [-7.424, -0.743, 14.292], [-4.913, -9.904, 14.312], [-7.133, 3.232, 14.404], [-8.993, -2.337, 14.4], [-5.449, -4.444, 14.391], [-3.1, -4.254, 14.424], [-1.44, -2.63, 14.46], [-8.361, 1.154, 15.073], [-5.968, 1.398, 15.069], [-10.263, -4.465, 15.08], [-4.242, 3.127, 15.113], [-6.323, -2.545, 15.138], [-5.98, -8.029, 15.14], [-2.35, -0.709, 15.171], [-7.985, 5.164, 15.205], [-10.046, -0.468, 15.227], [-7.978, -4.288, 15.214], [-4.011, -2.394, 15.335], [-4.148, -0.085, 16.418], [-6.113, 3.677, 16.431], [-4.121, -9.574, 16.43], [-2.546, 1.582, 16.453], [-8.569, -6.034, 16.467], [-6.58, -0.296, 16.49], [-10.628, -2.188, 16.491], [-6.164, -5.812, 16.459], [-8.156, -1.982, 16.503], [-4.59, -4.173, 16.545], [-2.143, -3.924, 16.531], [-8.596, 3.46, 16.57], [-5.163, -7.639, 17.29], [-5.183, 1.809, 17.297], [-11.196, -5.758, 17.326], [-9.208, -0.085, 17.364], [-7.195, -3.882, 17.343], [-3.201, -1.966, 17.389], [-7.514, -7.851, 17.368], [-9.544, -4.03, 17.362], [-1.52, -0.238, 17.374], [-7.528, 1.642, 17.384], [-5.555, -2.121, 17.409], [-3.514, -5.927, 17.459], [-3.363, 1.256, 18.637], [-1.356, -2.532, 18.689], [-7.376, -0.633, 18.672], [-5.387, -4.439, 18.684], [-3.366, -8.238, 18.663], [-9.384, -6.339, 18.638], [-4.936, -0.412, 18.719], [-2.935, -4.214, 18.758], [-8.955, -2.32, 18.727], [-6.948, -6.12, 18.704], [-4.934, -9.899, 18.698], [-6.929, 3.371, 18.711], [-2.295, -0.643, 19.545], [-8.312, 1.243, 19.552], [-6.318, -2.553, 19.55], [-4.311, -6.368, 19.558], [-10.326, -4.458, 19.537], [-4.302, 3.131, 19.53], [-5.963, 1.419, 19.577], [-3.962, -2.371, 19.599], [-9.975, -0.498, 19.61], [-7.988, -4.288, 19.578], [-5.97, -8.085, 19.572], [-7.971, 5.213, 19.577], [-4.119, -0.084, 20.86], [-2.11, -3.886, 20.875], [-8.137, -1.99, 20.869], [-6.142, -5.8, 20.853], [-4.122, -9.59, 20.867], [-6.124, 3.707, 20.865], [-6.567, -0.305, 20.915], [-4.566, -4.113, 20.914], [-10.584, -2.22, 20.935], [-8.577, -6.008, 20.919], [-2.544, 1.586, 20.918], [-8.554, 3.489, 20.923], [-5.191, 1.83, 21.743], [-3.18, -1.964, 21.746], [-9.204, -0.069, 21.754], [-7.199, -3.868, 21.73], [-5.186, -7.678, 21.744], [-11.204, -5.771, 21.764], [-5.528, -2.144, 21.77], [-3.536, -5.953, 21.776], [-9.55, -4.053, 21.79], [-7.531, -7.843, 21.784], [-1.506, -0.238, 21.793], [-7.52, 1.659, 21.784]]}}], "notes_on_the_results": {"notes": ["the search could add or remove atoms at the chemical potentials given, as if from a reservoir, and the interface energy includes what that gained; had the two crystals been their only source, with pure elements left over or the alloy's proportions shifted, the same cells would give 1.78 J/m², or less if those elements reacted in turn"]}, "run_times": ["structure search with the learned potential PET-MAD, 4 runs (209 to 286 atoms): 1,216 to 1,743 s each on 16 vCPUs (AMD EPYC).", "r²SCAN relaxation in our DFT code, 2 runs (274 to 286 atoms): 395 to 860 s each on 60 vCPUs (AMD EPYC).", "r²SCAN single point in our DFT code (274 atoms): 1,749 s on 60 vCPUs (Intel Xeon).", "r²SCAN single point in our DFT code (286 atoms): 342 s on 60 vCPUs (AMD EPYC)."]}